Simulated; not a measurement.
{"formula": "BaV2O6·H2O", "space_group": "P2_12_12_1", "property": "relaxed structure and ground state", "method": {"name": "PBE0", "program": "dft", "in_general": "The crystal is relaxed with density functional theory in a plane-wave PAW code, using PBE0, a hybrid functional with a quarter of exact exchange, with spin. DFT starts from a learned potential's guess (PET-MAD or PET-OMat) where that lies near the starting structure, and from the starting structure too where the guess goes far. A few collinear magnetic orders are tried wherever a moment survives, and the relaxation keeps the starting symmetry unless such an order lowers it. All this is at 0 K, for perfectly ordered crystals, without zero-point energy, spin–orbit coupling, a Hubbard U or long-range dispersion forces. Here r²SCAN relaxes each crystal first and searches its magnetic orders. PBE0 then relaxes it again on a coarser k-mesh, and its energy is corrected to the usual mesh by the change that r²SCAN shows between the two. In HSE06, where we tested it, that leaves an error of about 2 meV per atom in an insulator, and up to 20 in a metal. Where both functionals give a crystal no moments and a gap of over 0.15 eV, and r²SCAN shows that the coarser mesh displaces its structure, that is corrected in the same way."}, "structure": {"cell": {"a": 7.394, "b": 9.001, "c": 10.101}, "sites": [["Ba", "4a", 0.2273, 0.1134, 0.4713], ["V", "4a", 0.0234, 0.7757, 0.6765], ["V", "4a", 0.2083, 0.504, 0.4862], ["O", "4a", 0.0027, 0.2399, 0.6663], ["O", "4a", 0.0556, 0.6039, 0.5901], ["O", "4a", 0.0813, 0.39, 0.3989], ["O", "4a", 0.0948, 0.8702, 0.3413], ["O", "4a", 0.1521, 0.5994, 0.0683], ["O", "4a", 0.1759, 0.368, 0.8828], ["O", "4a", 0.1974, 0.8841, 0.6635], ["H", "4a", 0.0209, 0.8802, 0.2622], ["H", "4a", 0.1519, 0.7738, 0.337]], "relaxed_in": "PBE0", "starting_structure": "one from the Crystallography Open Database (Avtamonova et al., Izvestiya Akademii Nauk SSSR, Neorganicheskie Materialy, 1988), to which we added H by geometry", "before_relaxation": {"space_group": "P2_12_12_1", "cell": {"a": 7.412, "b": 9.011, "c": 9.741}, "sites": [["Ba", "4a", 0.2448, 0.0999, 0.4794], ["V", "4a", 0.0343, 0.7667, 0.6771], ["V", "4a", 0.2296, 0.4954, 0.4953], ["O", "4a", 0.0089, 0.2387, 0.6584], ["O", "4a", 0.054, 0.5894, 0.5916], ["O", "4a", 0.118, 0.3785, 0.396], ["O", "4a", 0.125, 0.861, 0.321], ["O", "4a", 0.1341, 0.6052, 0.0925], ["O", "4a", 0.144, 0.3736, 0.8959], ["O", "4a", 0.2213, 0.8639, 0.6709], ["H", "4a", 0.0615, 0.8351, 0.2348], ["H", "4a", 0.1735, 0.7696, 0.3637]]}}, "values": {"volume_Å3_per_atom": 14.0, "density_g_per_cm3": 3.49, "band_gap_eV": 5.66, "least_direct_gap_eV": 5.73, "magnetic_order": "none"}, "notes_on_the_results": {"notes": ["Relaxed BaV₂O₆·H₂O: space group P2_12_12_1, 48 atoms in the primitive cell, 14.00 Å³ per atom, 3.49 g/cm³", "Neighbours: Ba has 10 O at 2.73 to 3.18 Å. V1 and V2 have 4 O at 1.62 to 1.79 Å [VO₄ tetrahedron, uneven bonds, angles 106 to 113°]. O1, O3 and O5 have 1 V at 1.62 to 1.65 Å and 2 Ba at 2.80 to 2.93 Å. O2 has 2 V at 1.78 and 1.79 Å (144° apart) and 1 Ba at 3.18 Å. O4 has 2 H at 0.97 Å (107° apart) and 1 Ba at 2.73 Å. O6 has 2 V at 1.78 and 1.79 Å (153° apart). O7 has 1 V at 1.62 Å and 2 Ba at 2.84 and 3.16 Å. H1 and H2 have 1 O at 0.97 Å, and face 1 O at 1.80 to 1.86 Å (O–H···O 155 to 170°). The shortest V–V distance is 3.40 Å and Ba–V 3.52 Å.", "DFT ends in this structure both from the starting structure and from a learned potential's guess. Those two relaxations were in r²SCAN, from whose result PBE0 went on.", "Formation energy: −2.327 eV per atom, from bcc Ba (space group Im-3m), bcc V (space group Im-3m), O₂ molecules and H₂ molecules.", "Magnetism: no moments.", "r²SCAN had relaxed the crystal to 13.57 Å³ per atom.", "Band gap (PBE0): 5.66 eV, indirect, from Γ to the zone-boundary point k = (0.5, 0.5, 0). The least direct gap is 5.73 eV, at Γ. On this structure r²SCAN's gap is 3.66 eV, and its least direct gap is 3.73 eV. Here k is in the reciprocal axes of the conventional cell."]}, "run_times": {"this_calculation": ["The learned potential PET-OMat, first guess at the structure, which DFT may not use (48 atoms): 13 s on 4 vCPUs (Intel Xeon).", "r²SCAN single point, 4 runs (48 atoms): from 23 s (72 k-points) to 40 s (3×3×3 k-mesh, spin-polarised) on 16 vCPUs, summing to 1.9 min.", "r²SCAN single point (48 atoms, 8 k-points): 34 s on 4 vCPUs (Intel Xeon).", "r²SCAN relaxation, 2 runs (48 atoms): 33 s (3×3×3 k-mesh, 9 steps) and 38 s (12 k-points, 7 steps) on 16 vCPUs (AMD EPYC).", "PBE0 relaxation (48 atoms, 8 k-points, 7 steps): 2.3 min on 16 vCPUs (AMD EPYC).", "r²SCAN single point with band energies, 2 runs (48 atoms, 3×3×3 k-mesh): 25 s (bands at 16 k-points) and 1.7 min (bands at 48 k-points) on 16 vCPUs.", "PBE0 single point with band energies (48 atoms, 12 k-points, bands at 2 k-points): 58 s on 32 vCPUs (AMD EPYC).", "Together these used 2.6 vCPU-hours."]}}